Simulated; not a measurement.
{"formula": "YCoGe3", "space_group": "I4mm", "property": "Bader charges", "method": {"name": "r²SCAN, with Bader's analysis of the density", "program": "our DFT code", "known_error": "In our tests on over 100 crystals, our DFT code's and VASP's mean charges of an element differed by 0.01 e in the median, and by about 0.3 e at most, in perchlorates, where our DFT code's match a calculation with all the electrons."}, "notes": ["Sites are numbered by element in the order of the structure's list, and are given only where an element's atoms differ by 0.05 e or more.", "A Bader charge is not an oxidation state: in a salt it's usually smaller, and in an alloy it also counts how the atoms share the space.", "Our own script averages the atoms' charges, and gives any maximum of the density on a bond between two like atoms of a non-metal or metalloid to those atoms.", "Electrons between the atoms, as in an electride, count as an atom's unless the density has a maximum there.", "The remaining notes are on the crystal's structure and ground state.", "r²SCAN puts the magnetic metals Cr, Fe and Co too low in energy beside many of their compounds, so one that has been made can seem unstable, most of all where that element is among its competing phases."], "values": {"mean_charges_e": {"Y": 1.72, "Co": -0.54, "Ge": -0.4}, "charges_of_unlike_sites_e": {"Ge1": -0.68, "Ge2": -0.26}, "mean_basin_volumes_Å3": {"Y": 15.7, "Co": 14.4, "Ge": 19.1}}, "structure": {"cell": {"a": 4.236, "c": 9.738}, "sites": [["Y", "2a", 0, 0, 0], ["Co", "2a", 0, 0, 0.332], ["Ge", "2a", 0, 0, 0.5615], ["Ge", "4b", 0, 0.5, 0.238]], "relaxed_in": "r²SCAN", "starting_structure": "a calculated one from the Alexandria database"}, "ground_state": {"method": "r²SCAN", "program": "our DFT code", "energy_above_hull_meV_per_atom": 31, "magnetic_order": "none"}, "notes_on_the_results": {"notes": ["The remaining notes are on the crystal's structure and ground state.", "The crystal lies 31 meV per atom above another structure of this formula, one built by analogy with a form of YNiGe₃, in space group Cmmm."]}, "run_times": {"this_property": ["Our DFT code, r²SCAN single point with Bader charges (5 atoms, 972 k-points): 28 s on 4 vCPUs (Intel Xeon)."]}}